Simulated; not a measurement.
{"formula": "Li4NiRuO6", "space_group": "C2", "property": "Bader charges", "method": {"name": "r²SCAN+U (U = 2.4 eV on Ni), with Bader's analysis of the density", "program": "our DFT code", "known_error": "In our tests on over 100 crystals, our DFT code's and VASP's mean charges of an element differed by 0.01 e in the median, and by about 0.3 e at most, in perchlorates, where our DFT code's match a calculation with all the electrons."}, "notes": ["Sites are numbered by element in the order of the structure's list, and are given only where an element's atoms differ by 0.05 e or more.", "A Bader charge is not an oxidation state: in a salt it's usually smaller, and in an alloy it also counts how the atoms share the space.", "Our own script averages the atoms' charges, and gives any maximum of the density on a bond between two like atoms of a non-metal or metalloid to those atoms.", "The remaining notes are on the crystal's structure and ground state.", "r²SCAN+U can choose the wrong magnetic order, or give one to a crystal that really has none."], "caution": "The crystal's structure or ground state is in some doubt; see the notes after the results.", "structure": {"cell": {"a": 5.074, "b": 8.605, "c": 5.082, "beta": 110.71}, "sites": [["Li", "2a", 0, 0, 0], ["Li", "2a", 0, 0.3244, 0], ["Li", "2a", 0, 0.6466, 0], ["Li", "2b", 0, 0.1599, 0.5], ["Ni", "2b", 0, 0.4947, 0.5], ["Ru", "2b", 0, 0.8309, 0.5], ["O", "4c", 0.2219, 0.6589, 0.7314], ["O", "4c", 0.2495, 0.8374, 0.2816], ["O", "4c", 0.2419, 0.9841, 0.7426]], "relaxed_in": "r²SCAN+U (U = 2.4 eV on Ni)", "starting_structure": "a calculated one from the Open Quantum Materials Database"}, "values": {"mean_charges_e": {"Li": 0.9, "Ni": 1.41, "Ru": 2.1, "O": -1.19}, "charges_of_unlike_sites_e": {"O1": -1.19, "O2": -1.15, "O3": -1.22}, "mean_basin_volumes_Å3": {"Li": 2.9, "Ni": 7.5, "Ru": 9.5, "O": 12.5}}, "ground_state": {"method": "r²SCAN+U", "program": "our DFT code", "energy_above_hull_meV_per_atom": 1, "magnetic_order": "antiferromagnetic"}, "notes_on_the_results": {"notes": ["The remaining notes are on the crystal's structure and ground state.", "The crystal has moments on Ru, which has no U, and in our tests on such compounds the gap in r²SCAN+U was typically a third of HSE06's.", "The ground state leaves out spin–orbit coupling, which is strong on Ru, and can change or remove the moments, and with them the order and any gap."]}, "run_times": {"this_property": ["Our DFT code, r²SCAN+U single point with Bader charges (24 atoms, 196 k-points, spin-polarised): 30 s on 16 vCPUs (AMD EPYC)."]}}